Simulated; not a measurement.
{"formula": "CsYbF3", "space_group": "Pm-3m", "property": "plasma frequency and Fermi velocity", "method": {"name": "r²SCAN", "program": "The DFT code and BoltzTraP2 26.3.1", "known_error": "In our tests on 28 metals, its plasma frequencies missed the measured ones by 13% in the median and were mostly too high, most of all in the magnets Fe and FeSn, at 1.7 and 2.6 times the measured."}, "notes": ["BoltzTraP2 interpolated the bands from 506 irreducible k-points. The sums over the Fermi surface are at 300 K, without spin–orbit coupling. The plasma frequency is Drude's, unscreened. All electrons are taken to have one mean free path λ, which isn't calculated. Correlations that make electrons heavier are left out.", "The remaining notes are on the crystal's structure and ground state.", "r²SCAN binds trivalent Yb too weakly, by about 0.6 eV for each Yb atom beyond its usual error, and divalent YbCl₂ by 0.4, in our tests against measurement."], "caution": "Some of these results are doubtful; see the notes after them.", "values": {"plasma_frequency_eV": 0.87, "rms_fermi_velocity_1e5_m_per_s": 1.53, "resistivity_times_mean_free_path_1e-16_ohm_m2": 224}, "structure": {"cell": {"a": 4.591}, "sites": [["Cs", "1a", 0, 0, 0], ["Yb", "1b", 0.5, 0.5, 0.5], ["F", "3c", 0, 0.5, 0.5]], "relaxed_in": "r²SCAN", "starting_structure": "a calculated one from the Materials Project"}, "ground_state": {"method": "r²SCAN", "program": "dft", "energy_above_hull_meV_per_atom": 4, "magnetic_order": "none"}, "notes_on_the_results": {"notes": ["On their own k-mesh, these sums have 0.24 states per eV and atom at the Fermi level.", "r²SCAN puts ytterbium's filled 4f states too high, so the real crystal may be a semiconductor, with no Fermi surface.", "In this method it has few carriers, whose number rests on a slight overlap of the bands, so these figures are only rough.", "The remaining notes are on the crystal's structure and ground state.", "r²SCAN puts ytterbium's filled 4f states too high, which often closes a gap. In that functional the crystal's electrons nearly fill whole bands, so the real one may well be a semiconductor.", "Spin–orbit coupling takes the ground state's density of states at the Fermi level from 0.28 to 0.00 per eV per atom."]}, "run_times": {"this_property": ["r²SCAN single point with band energies, 6 runs (5 atoms, 500 k-points): from 7 s (bands at 40 k-points) to 16 s (bands at 320 k-points) on 4 vCPUs (AMD EPYC), summing to 73 s.", "r²SCAN single point with band energies (5 atoms, 500 k-points, bands at 506 k-points): 8 s on 16 vCPUs (AMD EPYC).", "BoltzTraP2, band interpolation and Boltzmann transport, 4 runs (5 atoms, 8 bands): from 14 s (91 irreducible k-points) to 25 s (506 irreducible k-points) on 4 vCPUs (AMD EPYC), summing to 75 s.", "Together these used 12 vCPU-minutes."]}}